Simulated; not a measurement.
{"reaction": "[Al(H₂O)₆]³⁺ + C₂H₆O₂ ⇌ [Al(C₂H₆O₂)(H₂O)₅]³⁺ + H₂O", "what": "Binding of C₂H₆O₂, to give Al(III) with 1 × ethylene glycol, at a net charge of +3", "ligand": {"name": "ethylene glycol", "as_a_neutral_molecule": "C₂H₆O₂", "SMILES_without_its_movable_protons,_and_with_its_donors_numbered": "[O-:1]CC[O-:2]"}, "about": "An equilibrium in water at 25 °C and infinite dilution, of the sort that decides what wet etches, cleans and polishes dissolve and keep in solution. A complex here has one central atom, and is given in its lowest form found, with whatever number of bound waters that has. Ions and ligands are crossed to fill series, so many of these species would really precipitate, polymerise or react further, or form too slowly to be seen, and none of that is considered.", "series": ["Binding of C₂H₆O₂, to give M(III) with 1 × ethylene glycol, at a net charge of +3", "Binding of L, with a charge of 0, to give Al(III) with 1 × L, at a net charge of +3", "Binding of C₂H₆O₂, to give Al(III) with n × ethylene glycol, at a net charge of +3"], "method": {"solvent": "There are two models of the water, both inside a continuum. The fuller one gives each solute 12 explicit outer waters, beyond any that are bound to its centre. The other has no outer waters. The continuum has no hydrogen bonds, and hydrates small or highly charged ions too weakly, so without outer waters a reaction that neutralises charge is often too favourable by many powers of ten.", "structures": "The learned potential OrbMol-v2, with a cheap continuum and corrections from DFT, searched the number of bound waters, the donors, the protons' places, the shape and the conformation. The lowest forms were then relaxed in B3LYP-D4 by PySCF, in C-PCM water with SMD's radii, with def2-SVP on H to F, def2-TZVP on heavier atoms (less the main groups' f functions), and diffuse functions on N, chalcogens and halogens. They were ranked by their free energy in ωB97M-V, the main method, less 8 kJ/mol for each bound water, which is our estimate of its gain from outer waters. The lowest was given outer waters, as were any close second and any likely form with one or two more bound waters, which may last only among outer ones. The lowest of those was then taken, by that method and the potential's vibrations, or by DFT's own where those were in doubt. It's used in every method. The model with no outer waters uses the form from which that cluster was begun, which needn't be its own lowest. Except under its clusters, a species is described below as it is with no outer waters.", "outer_waters": "The learned potential searched about 250 arrangements of the outer waters on that form, and B3LYP-D4 relaxed the whole of the likeliest cluster in which the solute keeps its protons and ligands. Its vibrations are from one-sided differences of DFT's forces, less the potential's estimate of their anharmonic error. A solute X has the chemical potential of X(H₂O)₁₂, less that of (H₂O)₁₂ at a twelfth of the liquid's concentration. One minimum so stands for the liquid's many arrangements. Bound waters may come off as it relaxes, which leaves more than 12 outer ones, and those further ones are subtracted at water's own chemical potential. The solute's conformation isn't searched again among the waters, so it may keep an inner hydrogen bond that they would really open. A free ligand, or an ion with only water's ligands, usually has the mean of two or three independent searches. Any CCSD(T) value with outer waters is ωB97M-V's, plus what CCSD(T) changes in the reaction without them, in which each proton is for this counted as H₃O⁺ less H₂O. There is none if a species has another form among the waters.", "free_energies": "All methods share the terms for nuclear motion: a rigid rotor with B3LYP-D4's unscaled harmonic vibrations, from differences of its forces, with Grimme's free-rotor entropy for modes under about 100 cm⁻¹. Small imaginary wavenumbers, which waters' nearly free turns often give, count as real. The terms include the spin's multiplicity and the symmetry number, which for a complex and its clusters is that of its donors on the nearest ideal polyhedron, halved if it's chiral and its ligand isn't. A linear complex has the whole molecule's, if that is larger. Other forms, conformers and orbital degeneracy aren't counted. Solutes are at 1 mol/L, and water is the pure liquid.", "energies": "Final energies are single points by PySCF, in the def2-TZVPD basis with density fitting, in SMD's continuum of water at 25 °C, with SMD18's radii for Br and I and at least 2 Å for each metal. Elements past Kr have def2's scalar-relativistic core potentials, and there is no other relativity, no spin–orbit coupling and no counterpoise correction. The second continuum is C-PCM, with 1.2 times the van der Waals radii (1.32 Å for H, and at least 2.4 Å for metals) and no surface tensions. The values in a vacuum are on the same structures. There most ions with two or more negative charges don't bind their last electrons, which only the basis holds in. CCSD(T) is a composite estimate of its basis limit in a vacuum, with ωB97M-V's solvation energy added: Hartree–Fock in quadruple zeta, MP2's correlation extrapolated from triple and quadruple zeta (both by PySCF), and Psi4's DLPNO-CCSD(T) less its local MP2 in triple zeta, with its normal cut-offs, but for a tight one on pairs and looser ones on triples. The bases are jun-cc-pV(n+d)Z for H, B to F and Al to Cl, cc-pwCVnZ for the d block, and aug-cc-pwCVnZ less its highest diffuse shell for the heavier p block, with core potentials from Cu on. The d block's outer cores and the heavier p block's d shells are correlated, and other cores are frozen. On 14 small reactions of ours, the local approximation was 0.014 eV (0.6% of their mean size) from canonical CCSD(T) on average, and at most 0.04 eV (3%), and bound every complex a little too weakly.", "water": "With outer waters, a water molecule's chemical potential is the step from (H₂O)₁₂ to (H₂O)₁₃, by the means of about 16 searches of each. Without them, it's that of one molecule in the continuum, at 55.34 mol/L.", "properties": "Charges, spins and Wiberg's bond orders are of ωB97M-V's orbitals in SMD, in intrinsic atomic orbitals that are built on the free atoms' Hartree–Fock orbitals. The frontier levels are that calculation's too, where the lowest empty one is often a diffuse state, and the dipole is about the centre of mass.", "tests": "Of 464 species that were searched again with twice the starts, 13 came out over 14 kJ/mol lower with outer waters, which is 2.5 powers of ten in a constant, and 13 as much higher. The largest fall was 25 kJ/mol. Of 925 searches of outer waters on ions that had several, 1 ended over 25 kJ/mol above their middle one, or the lower of two. Such a stray is left out, but wouldn't be noticed in a complex with a ligand, which nearly always has only one. In 189 reactions with no outer waters, ωB97M-V/def2-QZVPPD was 2.9 kJ/mol from the main method on average (4.2% of their free energies' mean size). In 189 reactions with no outer waters, ωB97M-V by Psi4 was 0.9 kJ/mol from the main method on average (1.3% of their free energies' mean size).", "runs": "The runs below include those on rival forms, whose warnings needn't apply to the forms that are used."}, "results": [{"model": "with 12 outer waters", "equation": "[Al(H₂O)₆]³⁺ + C₂H₆O₂ ⇌ [Al(C₂H₆O₂)(H₂O)₅]³⁺ + H₂O", "known_error": "Against 553 binding constants that were measured, or follow from measured constants, ωB97M-V's values with 12 outer waters were 2.5 powers of ten off on average (50% of their mean size), with a mean error of +1.8. The other methods' average misses were: PBE0-D3(BJ) 3.3, r²SCAN-D4 2.9, CCSD(T) 2.5 (on 131). Between like-charged cases that differ only in the ion or the ligand, the 2741 changes were off by 67% of their measured mean size, and 92% of the 1754 of a power of ten or more had the right sign. Within one oxidation state, the 2708 changes were off by 67% of their measured mean size, and 92% of the 1736 of a power of ten or more had the right sign. The check of ωB97M-V, whose marks were 2 powers of ten, 50% and 85%, was missed. For the 172 with a ligand that we class, like this one, as binding by two donors, the mean error was +2.3, with a standard deviation of 1.8. For the 10 with this ion, the mean error was +3.8, with a standard deviation of 4.7. Too few have this case's charges or this ligand to give an error for those.", "scatter": "Independent searches of one solute's outer waters scatter by about 6 kJ/mol, which here is a standard deviation of about 1.3 in the value.", "log₁₀ K of binding": {"ωB97M-V": -1.4, "PBE0-D3(BJ)": -1.3, "r²SCAN-D4": -1.7, "CCSD(T)": -1.7}, "agreement": "The 4 methods agree in sign, and span 0.4, or 29% of ωB97M-V's value. They share the structures and the model of the water, whose errors aren't in that spread."}, {"model": "with no outer waters", "equation": "[Al(H₂O)₆]³⁺ + C₂H₆O₂ ⇌ [Al(C₂H₆O₂)(H₂O)₅]³⁺ + H₂O", "known_error": "Against 553 binding constants that were measured, or follow from measured constants, ωB97M-V's values with no outer waters were 9.3 powers of ten off on average (185% of their mean size), with a mean error of +9.3. The other methods' average misses were: PBE0-D3(BJ) 10.0, r²SCAN-D4 10.1, LC-ωPBE-D3(BJ) 10.4, CCSD(T) 9.1 (on 188). Between like-charged cases that differ only in the ion or the ligand, the 2741 changes were off by 121% of their measured mean size, and 93% of the 1754 of a power of ten or more had the right sign. Within one oxidation state, the 2708 changes were off by 120% of their measured mean size, and 93% of the 1736 of a power of ten or more had the right sign. The check of ωB97M-V, whose marks were 2 powers of ten, 50% and 85%, was missed. For the 172 with a ligand that we class, like this one, as binding by two donors, the mean error was +9.8, with a standard deviation of 4.6. For the 10 with this ion, the mean error was +20.4, with a standard deviation of 11.9. Too few have this case's charges or this ligand to give an error for those.", "log₁₀ K of binding": {"ωB97M-V": 1.1, "PBE0-D3(BJ)": 1.4, "r²SCAN-D4": 1.2, "LC-ωPBE-D3(BJ)": 1.3, "CCSD(T)": 0.8}, "agreement": "The 5 methods agree in sign, and span 0.6, or 55% of ωB97M-V's value. They share the structures and the model of the water, whose errors aren't in that spread.", "in_another_continuum": {"ωB97M-V in C-PCM": 2.1}}], "free_energy's_parts_kJ_per_mol": {"ωB97M-V energy in a vacuum": -174.2, "ωB97M-V SMD solvation": 148.3, "B3LYP-D4 nuclear motion, with spin and symmetry": 19.8, "total with no outer waters": -6.0, "ωB97M-V change to the model with outer waters": 13.9, "total with 12 outer waters": 7.9}, "species": [{"species": "[Al(H₂O)₆]³⁺", "spin": "singlet", "coordination_number": 6, "shape": "octahedral", "bonds_to_the_centre": [{"donor": "H₂O", "B3LYP-D4_lengths_Å": [1.901, 1.901, 1.902, 1.902, 1.902, 1.903], "ωB97M-V_bond_orders": [0.38, 0.38, 0.38, 0.38, 0.37, 0.38]}], "ωB97M-V_charges_e": {"Al": 1.6, "H₂O, on average": 0.23}, "most_positive_proton": {"on": "O", "ωB97M-V_charge_e": 0.462, "B3LYP-D4_bond_length_Å": 0.973}, "ωB97M-V_levels_eV": {"highest filled": -13.354, "lowest empty": 0.156}, "ωB97M-V_dipole_D": 2.11, "ωB97M-V_SMD_solvation_energy_kJ_per_mol": -1971.8, "CCSD_T1_diagnostic": 0.008, "B3LYP-D4_zero_point_energy_kJ_per_mol": 400.5, "B3LYP-D4_symmetric_stretch_of_the_bonds_to_the_centre_cm⁻¹": 475, "symmetry_number": 24, "searched": {"relaxations by the learned potential": 264, "constitutions ranked by DFT": 7, "forms that DFT began to relax": 2}, "its_clusters_with_outer_waters": [{"hydrogen_bonds_given_to_the_outer_waters": 12, "hydrogen_bonds_taken_from_them": 1, "ωB97M-V_charge_on_them_e": 1.05, "B3LYP-D4_bonds_to_the_centre_Å": {"H₂O": [1.897, 1.899, 1.904, 1.906, 1.91, 1.936]}, "ωB97M-V_chemical_potential_less_that_with_no_outer_waters_kJ_per_mol": -100.9}, {"hydrogen_bonds_given_to_the_outer_waters": 12, "hydrogen_bonds_taken_from_them": 1, "ωB97M-V_charge_on_them_e": 1.06, "B3LYP-D4_bonds_to_the_centre_Å": {"H₂O": [1.897, 1.903, 1.908, 1.912, 1.913, 1.917]}, "ωB97M-V_chemical_potential_less_that_with_no_outer_waters_kJ_per_mol": -102.1}, {"hydrogen_bonds_given_to_the_outer_waters": 12, "hydrogen_bonds_taken_from_them": 1, "ωB97M-V_charge_on_them_e": 1.04, "B3LYP-D4_bonds_to_the_centre_Å": {"H₂O": [1.903, 1.906, 1.907, 1.907, 1.916, 1.925]}, "ωB97M-V_chemical_potential_less_that_with_no_outer_waters_kJ_per_mol": -100.4}]}, {"species": "C₂H₆O₂", "spin": "singlet", "the_ligands'_movable_protons_are_on": {"alcohol O": 2}, "most_positive_proton": {"on": "O", "ωB97M-V_charge_e": 0.4, "B3LYP-D4_bond_length_Å": 0.97}, "ωB97M-V_most_negative_donor's_charge_e": -0.66, "ωB97M-V_levels_eV": {"highest filled": -10.149, "lowest empty": 1.141}, "ωB97M-V_dipole_D": 3.26, "ωB97M-V_SMD_solvation_energy_kJ_per_mol": -40.4, "CCSD_T1_diagnostic": 0.0103, "B3LYP-D4_zero_point_energy_kJ_per_mol": 222.2, "symmetry_number": 1, "searched": {"relaxations by the learned potential": 132, "constitutions ranked by DFT": 1, "forms that DFT began to relax": 4}, "its_clusters_with_outer_waters": [{"hydrogen_bonds_given_to_the_outer_waters": 2, "hydrogen_bonds_taken_from_them": 3, "ωB97M-V_charge_on_them_e": -0.06, "ωB97M-V_chemical_potential_less_that_with_no_outer_waters_kJ_per_mol": 10.6}, {"hydrogen_bonds_given_to_the_outer_waters": 2, "hydrogen_bonds_taken_from_them": 3, "ωB97M-V_charge_on_them_e": -0.03, "ωB97M-V_chemical_potential_less_that_with_no_outer_waters_kJ_per_mol": 19.2}, {"hydrogen_bonds_given_to_the_outer_waters": 2, "hydrogen_bonds_taken_from_them": 3, "ωB97M-V_charge_on_them_e": -0.04, "ωB97M-V_chemical_potential_less_that_with_no_outer_waters_kJ_per_mol": 11.1}]}, {"species": "[Al(C₂H₆O₂)(H₂O)₅]³⁺", "spin": "singlet", "coordination_number": 6, "shape": "octahedral", "opposite_each_other": ["H₂O and H₂O", "H₂O and H₂O", "H₂O and alcohol OH of C₂H₆O₂"], "bonds_to_the_centre": [{"donor": "alcohol OH of C₂H₆O₂", "B3LYP-D4_lengths_Å": [1.924], "ωB97M-V_bond_orders": [0.37]}, {"donor": "H₂O", "B3LYP-D4_lengths_Å": [1.879, 1.903, 1.906, 1.908, 1.91], "ωB97M-V_bond_orders": [0.4, 0.38, 0.37, 0.37, 0.37]}], "ωB97M-V_charges_e": {"Al": 1.57, "C₂H₆O₂": 0.36, "H₂O, on average": 0.21}, "the_ligands'_movable_protons_are_on": {"alcohol O": 1, "alcohol O, bound to the centre": 1}, "most_positive_proton": {"on": "O", "ωB97M-V_charge_e": 0.461, "B3LYP-D4_bond_length_Å": 0.972}, "ωB97M-V_levels_eV": {"highest filled": -11.25, "lowest empty": 0.267}, "ωB97M-V_dipole_D": 6.48, "ωB97M-V_SMD_solvation_energy_kJ_per_mol": -1833.1, "CCSD_T1_diagnostic": 0.0089, "B3LYP-D4_zero_point_energy_kJ_per_mol": 565.7, "symmetry_number": 4, "searched": {"relaxations by the learned potential": 176, "constitutions ranked by DFT": 5, "forms that DFT began to relax": 6}, "other_forms": [{"form": "[Al(C₂H₆O₂)(H₂O)₄]³⁺", "spin": "singlet", "shape": "octahedral", "donors": {"alcohol OH of C₂H₆O₂": 2, "H₂O": 4}, "the_ligands'_movable_protons_are_on": {"alcohol O, bound to the centre": 2}, "free_energy_above_it_with_no_outer_waters_kJ_per_mol": {"ωB97M-V": 6.9, "PBE0-D3(BJ)": 10.9, "r²SCAN-D4": 12.2, "LC-ωPBE-D3(BJ)": 4.6}}], "B3LYP-D4_harmonic_wavenumbers_cm⁻¹": "29 103 127 143 155 163 171 197 208 218 229 235 248 249 263 267 278 286 298 316 336 341 345 354 366 389 404 469 505 548 554 577 707 708 729 732 760 867 879 994 1014 1070 1097 1200 1242 1301 1382 1414 1444 1448 1460 1586 1590 1592 1598 1653 2890 3046 3103 3115 3188 3725 3726 3728 3731 3734 3778 3780 3798 3798 3802 3802", "B3LYP-D4_atoms_Å": "Al 0.000 0.000 0.000; O -0.581 2.801 -2.295; C -0.295 1.901 -3.375; C 0.671 0.839 -2.912; O 0.073 -0.048 -1.922; H -1.226 1.438 -3.743; H 0.177 2.451 -4.206; H 0.984 0.219 -3.763; H 1.556 1.275 -2.435; O -0.062 -0.054 1.908; O -1.597 -1.044 -0.032; O -1.031 1.569 -0.065; O 1.050 -1.590 0.034; O 1.610 1.007 0.121; H -1.226 3.464 -2.586; H -0.581 -0.633 -2.344; H -0.893 -0.242 2.378; H 0.450 0.576 2.444; H -1.598 -1.999 -0.216; H -2.443 -0.672 -0.337; H -1.096 2.145 0.714; H -0.945 2.146 -0.896; H 1.066 -2.181 0.807; H 1.193 -2.127 -0.764; H 2.474 0.615 -0.094; H 1.643 1.954 -0.097", "forms_compared_with_outer_waters": {"about": "Each is from its own search, and as DFT left it. Their free energies are by ωB97M-V and the learned potential's vibrations, and are unsure by about 10 kJ/mol. ", "forms": [{"form": "[Al(C₂H₆O₂)(H₂O)₅]³⁺", "spin": "singlet", "shape": "octahedral", "donors": {"alcohol OH of C₂H₆O₂": 1, "H₂O": 5}, "the_ligands'_movable_protons_are_on": {"alcohol O": 1, "alcohol O, bound to the centre": 1}, "free_energy_kJ_per_mol": 0}, {"form": "[Al(C₂H₆O₂)(H₂O)₄]³⁺", "spin": "singlet", "shape": "octahedral", "donors": {"alcohol OH of C₂H₆O₂": 2, "H₂O": 4}, "the_ligands'_movable_protons_are_on": {"alcohol O, bound to the centre": 2}, "free_energy_kJ_per_mol": 2}]}, "its_clusters_with_outer_waters": [{"hydrogen_bonds_given_to_the_outer_waters": 11, "hydrogen_bonds_taken_from_them": 3, "ωB97M-V_charge_on_them_e": 0.92, "B3LYP-D4_bonds_to_the_centre_Å": {"alcohol OH of C₂H₆O₂": [1.933], "H₂O": [1.872, 1.897, 1.9, 1.92, 1.928]}, "ωB97M-V_chemical_potential_less_that_with_no_outer_waters_kJ_per_mol": -82.7}], "the_first_cluster's_B3LYP-D4_atoms_Å": "Al 0.000 0.000 0.000; O -0.593 3.060 -1.932; C -0.301 2.319 -3.121; C 0.565 1.119 -2.800; O -0.099 0.187 -1.921; H -1.242 1.992 -3.592; H 0.244 2.953 -3.840; H 0.813 0.596 -3.735; H 1.494 1.420 -2.305; O 0.008 -0.178 1.912; O -1.484 -1.181 -0.039; O -1.170 1.525 0.139; O 1.183 -1.475 -0.193; O 1.499 1.118 0.081; H -1.246 3.777 -2.141; H -0.881 -0.232 -2.407; H -0.887 -0.252 2.366; H 0.536 0.487 2.435; H -1.529 -1.966 -0.654; H -2.392 -0.815 0.100; H -1.059 2.108 0.944; H -1.072 2.136 -0.649; H 1.324 -2.060 0.602; H 1.189 -2.038 -1.010; H 2.420 0.814 0.286; H 1.448 2.117 0.130; O -2.363 -0.260 3.068; H -2.597 -1.123 3.442; H -2.979 -0.129 2.313; O 1.203 3.740 0.107; H 0.544 3.801 0.831; H 0.656 3.688 -0.709; O -2.366 5.000 -2.538; H -2.142 5.854 -2.136; H -3.262 4.807 -2.218; O -0.661 3.182 2.147; H -1.331 3.618 2.694; H -0.045 2.715 2.762; O 3.379 2.885 2.121; H 3.752 2.113 1.645; H 2.904 3.382 1.432; O -1.533 -3.156 -1.806; H -1.935 -4.023 -1.647; H -0.590 -3.311 -2.047; O 1.445 -2.666 2.163; H 0.884 -1.932 2.481; H 0.923 -3.468 2.320; O 1.146 -3.065 -2.364; H 1.350 -2.645 -3.216; H 1.730 -3.839 -2.312; O 1.269 1.694 3.341; H 2.086 2.120 2.965; H 1.435 1.553 4.285; O -2.035 -0.904 -3.284; H -2.898 -0.505 -3.091; H -2.063 -1.798 -2.875; O 4.011 0.500 0.742; H 4.134 -0.298 1.282; H 4.657 0.424 0.021; O -3.645 0.235 0.643; H -4.545 0.316 0.292; H -3.156 1.031 0.359"}], "run_times": ["a search by a learned potential (OrbMol-v2, with a cheap continuum), with single points by B3LYP-D4 in C-PCM water in PySCF, 3 runs (3 to 22 atoms): 18 to 154 s each on 8 vCPUs (AMD EPYC).", "relaxation of the likeliest forms by B3LYP-D4 in C-PCM water, in PySCF, 3 runs (19 to 26 atoms): 94 to 815 s each on 8 vCPUs (AMD EPYC).", "a search by a learned potential (OrbMol-v2, with a cheap continuum), with single points and forces by B3LYP-D4 in C-PCM water in PySCF, 2 runs (22 to 26 atoms): 209 to 356 s each on 8 vCPUs (AMD EPYC).", "relaxation of the likeliest forms by B3LYP-D4 in C-PCM water, in PySCF, 2 runs (3 to 10 atoms): 17 to 72 s each on 4 vCPUs (AMD EPYC).", "vibrations by B3LYP-D4 in C-PCM water, in PySCF, 2 runs (3 to 10 atoms): 5 to 59 s each on 4 vCPUs (AMD EPYC).", "def2-TZVPD single points in PySCF, in four functionals in SMD water, and in ωB97M-V also in C-PCM and a vacuum, 11 runs (3 to 26 atoms): 11 to 753 s each on 4 vCPUs (AMD EPYC, Intel Xeon).", "vibrations by B3LYP-D4 in C-PCM water, in PySCF, 4 runs (19 to 26 atoms): 289 to 834 s each on 16 vCPUs (AMD EPYC, Intel Xeon).", "a search of outer waters by a learned potential (OrbMol-v2, with a cheap continuum), 8 runs (46 to 62 atoms): 451 to 1,161 s each on 32 vCPUs (AMD EPYC, Intel Xeon).", "relaxation with outer waters by B3LYP-D4 in C-PCM water, in PySCF, 8 runs (46 to 62 atoms): 384 to 1,426 s each on 16 vCPUs (AMD EPYC, Intel Xeon).", "vibrations with outer waters by B3LYP-D4 in C-PCM water, in PySCF, 12 runs (46 to 62 atoms): 1,143 to 2,334 s each on 32 vCPUs (AMD EPYC).", "def2-TZVPD single points in PySCF, in three functionals in SMD water, 6 runs (46 to 55 atoms): 429 to 2,255 s each on 16 vCPUs (AMD EPYC, Intel Xeon).", "def2-TZVPD single points in PySCF, in three functionals in SMD water, 2 runs (59 to 62 atoms): 806 to 1,623 s each on 32 vCPUs (Intel Xeon)."]}